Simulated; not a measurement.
{"formula": "KCoF3", "space_group": "Pm-3m", "property": "the electronic permittivity and Born charges in a chosen functional, on the same structure", "method": {"name": "the electrons' response, starting from the crystal as relaxed in r²SCAN+U (U = 2.3 eV on Co)", "program": "our DFT code", "settings": {"functional": "pbesol"}, "run_in": "PBEsol", "as_run": ["Our DFT code calculated the response to a field by perturbation theory in PBEsol, on the structure from r²SCAN+U, in its magnetic order and averaged over that order's domains."], "by_quantity": ["birefringence: PBEsol, on the structure from r²SCAN+U, of the electrons alone, at long wavelengths; in size", "electronic permittivity: PBEsol, on the structure from r²SCAN+U", "refractive index: PBEsol, on the structure from r²SCAN+U, of the electrons alone, at long wavelengths"], "in_general": "Perturbation theory in the chosen functional, with no U, gives the electrons' response to a uniform field, with local fields and exchange and correlation. The structure and magnetic order stay the ground state's, so a difference between functionals is the electrons' alone. Against about 20 crystals' measurements, the mean permittivity in PBEsol was typically 10% high, in r²SCAN 4% high and in HSE06 2% off, more at narrow gaps. Our DFT code, or in a repeat VASP, gives the permittivity and the Born charges, and our own scripts impose the crystal's symmetry and the charges' sum rule, and take square roots for the indices."}, "values": {"electronic_permittivity_in_PBEsol": 3.3, "refractive_index_in_PBEsol": 1.817, "birefringence_in_PBEsol": 0}, "structure": {"cell": {"a": 4.064}, "sites": [["K", "1a", 0, 0, 0], ["Co", "1b", 0.5, 0.5, 0.5], ["F", "3c", 0, 0.5, 0.5]], "relaxed_in": "r²SCAN+U (U = 2.3 eV on Co)", "starting_structure": "a measured one from the Crystallography Open Database"}, "notes_on_the_results": {"notes": ["Our DFT code calculated the response to a field by perturbation theory in PBEsol, on the structure from r²SCAN+U, in its magnetic order and averaged over that order's domains.", "Electronic permittivity ε∞, with the ions held: 3.30. Well below the gap and above the vibrations, the mean gives a refractive index of 1.817.", "Born charges in e, as means over directions: K +1.22, Co +2.33, F −1.18 (principal values −1.98, −0.79 and −0.79)."]}, "run_times": {"this_calculation": ["Our DFT code, PBEsol single point (10 atoms, 4×4×4 k-mesh, spin-polarised): 3 s on 4 vCPUs (AMD EPYC).", "Our DFT code, PBEsol DFPT permittivity and Born charges with their ground state (10 atoms, 4×4×4 k-mesh, 4×4×4 k-mesh for the field's response in a reduced basis, spin-polarised): 72 s on 4 vCPUs (AMD EPYC).", "Together these used 5.0 vCPU-minutes."]}}